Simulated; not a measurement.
{"formula": "Ag4GaAl8", "space_group": "Pm", "property": "relaxed structure and formation energy", "method": {"name": "r²SCAN", "program": "dft", "known_error": "On alloys and other crystals with few anions or none in our tests, it missed measured formation enthalpies by 0.05 eV per atom and volumes by 1.5% on average. Its competing phases and elements may have used any of our builds. Put on one zero, their energies agreed within 0.13 meV per atom in nine of ten, but about one magnetic run in fifty ended in another state."}, "notes": ["DFT took every step of the relaxation. No distortion of lower symmetry was looked for, except any that an order of spins or orbitals brings, so the crystal may be unstable against one.", "The hull is built from a list of measured and predicted phases of these elements, in the same method. Most of those were relaxed by a learned potential and then loosely by DFT, which in a few left the potential's cell as it was.", "In our tests the cohesive energies of 22 transition metals missed by 0.4 eV per atom on average, and a compound carries its elements' errors in proportion.", "The states at the Fermi level are averaged over about 0.1 eV.", "A label such as Ag1 counts that element's sites, in the structure's order.", "The formation energy is relative to fcc Ag, α-Ga and fcc Al.", "Our list of phases has no other structure of this formula, so none was compared."], "caution": "Some of these results are doubtful; see the notes after them.", "values": {"formation_energy_eV_per_atom": 0.07, "energy_above_hull_meV_per_atom": 97, "cohesive_energy_eV_per_atom": 3.24, "band_gap_eV": 0.0, "states_at_fermi_level_per_eV_per_atom": 0.29, "unenhanced_sommerfeld_coefficient_mJ_per_K2_per_mol_of_atoms": 0.68, "density_g_per_cm3": 5.4, "volume_Å3_per_atom": 16.97, "magnetic_order": "none", "dimensions_of_bonding": 3, "is_polar": true, "nearest_neighbours_Å": {"Ga–Al": 2.64, "Ag–Al": 2.7, "Al–Al": 2.73}, "neighbours": {"Ag1": "9 Al at 2.80 to 3.30 Å and 4 Ag (2 at 2.86, 1 at 2.98 and 1 at 3.03 Å)", "Ag2": "8 Al (4 at 2.76, 2 at 2.81 and 2 at 2.91 Å) and 4 Ag (2 at 2.86, 1 at 2.98 and 1 at 3.03 Å) [anticuboctahedron]", "Ag3": "6 Al (2 at 2.70, 2 at 2.84 and 2 at 2.97 Å), 3 Ag (2 at 2.86 and 1 at 2.89 Å) and 2 Ga at 2.91 Å", "Ag4": "9 Al at 2.75 to 3.01 Å and 3 Ag (2 at 2.86 and 1 at 2.89 Å) [cuboctahedron]", "Ga": "5 Al at 2.64 to 2.90 Å, 2 Ga at 2.86 Å and 2 Ag at 2.91 Å", "Al1 and Al8": "6 Al at 2.73 to 2.99 Å and 6 Ag at 2.75 to 2.97 Å", "Al2": "9 Al at 2.73 to 2.86 Å and 3 Ag (2 at 2.87 and 1 at 3.30 Å) [cuboctahedron]", "Al3": "2 Ga at 2.65 and 2.90 Å and 8 Al at 2.81 to 2.96 Å", "Al4": "1 Ga at 2.64 Å, 6 Ag (2 at 2.70, 2 at 2.84 and 2 at 2.85 Å) and 3 Al (2 at 2.86 and 1 at 2.95 Å)", "Al5": "9 Al at 2.74 to 2.93 Å and 3 Ag (1 at 3.01 and 2 at 3.02 Å) [cuboctahedron]", "Al6": "2 Ga at 2.67 Å, 2 Ag at 2.76 Å and 8 Al at 2.80 to 2.99 Å [anticuboctahedron]", "Al7": "5 Al (1 at 2.74, 2 at 2.79 and 2 at 2.86 Å) and 6 Ag (2 at 2.76, 2 at 2.80 and 2 at 2.84 Å)"}, "lowest_mixture_of_other_formulas": [{"formula": "AgAl", "space_group": "Pmmn", "share_of_atoms": 0.615, "formation_energy_eV_per_atom": -0.043, "structure_is_from": "Alexandria"}, {"formula": "Al", "share_of_atoms": 0.308}, {"formula": "Ga", "share_of_atoms": 0.077}], "energy_above_that_mixture_meV_per_atom": 97, "lower_form_from_a_second_start": {"space_group": "Pm", "cell": {"a": 4.85, "b": 2.868, "c": 16.123, "beta": 96.42}, "sites": [["Ag", "1a", 0, 0, 0], ["Ag", "1a", 0.3993, 0, 0.145], ["Ag", "1b", 0.3506, 0.5, 0.5601], ["Ag", "1b", 0.7442, 0.5, 0.7107], ["Ga", "1a", 0.085, 0, 0.4286], ["Al", "1a", 0.237, 0, 0.7083], ["Al", "1a", 0.6199, 0, 0.8537], ["Al", "1a", 0.7361, 0, 0.2953], ["Al", "1a", 0.8261, 0, 0.562], ["Al", "1b", 0.1255, 0.5, 0.8554], ["Al", "1b", 0.257, 0.5, 0.2998], ["Al", "1b", 0.5073, 0.5, 0.9996], ["Al", "1b", 0.8994, 0.5, 0.1527]]}}, "structure": {"cell": {"a": 4.745, "b": 2.862, "c": 16.293, "beta": 94.67}, "sites": [["Ag", "1a", 0, 0, 0], ["Ag", "1a", 0.5246, 0, 0.1136], ["Ag", "1b", 0.3204, 0.5, 0.5368], ["Ag", "1b", 0.7146, 0.5, 0.6813], ["Ga", "1a", 0.5172, 0, 0.3969], ["Al", "1a", 0.2113, 0, 0.6908], ["Al", "1a", 0.5904, 0, 0.8265], ["Al", "1a", 1.0229, 0, 0.3081], ["Al", "1a", 0.8379, 0, 0.5372], ["Al", "1b", 0.0836, 0.5, 0.8405], ["Al", "1b", 0.5294, 0.5, 0.2587], ["Al", "1b", 0.496, 0.5, 0.9683], ["Al", "1b", 1.0247, 0.5, 0.1569]], "relaxed_in": "r²SCAN", "before_relaxation": {"source": "a calculated one from the Alexandria database", "space_group": "Pm", "cell": {"a": 4.845, "b": 2.85, "c": 16.537, "beta": 90.58}, "sites": [["Ag", "1a", 0, 0, 0], ["Ag", "1a", 0.3758, 0, 0.1386], ["Ag", "1b", 0.4821, 0.5, 0.5591], ["Ag", "1b", 0.8318, 0.5, 0.7084], ["Ga", "1a", 0.315, 0, 0.4202], ["Al", "1a", 0.3264, 0, 0.7072], ["Al", "1a", 0.6682, 0, 0.8511], ["Al", "1a", 0.8376, 0, 0.3311], ["Al", "1a", 0.9686, 0, 0.5569], ["Al", "1b", 0.1715, 0.5, 0.8556], ["Al", "1b", 0.3506, 0.5, 0.2806], ["Al", "1b", 0.5123, 0.5, 0.9971], ["Al", "1b", 0.8677, 0.5, 0.1732]]}}, "notes_on_the_results": {"notes": ["The crystal's relaxation moved far from the starting structure.", "Started from a learned potential's guess instead, DFT relaxes the crystal into another form, with space group Pm and 17.15 Å³ per atom, which is 4 meV per atom lower.", "Neighbours in that form: Ag1 and Ag2 have 9 Al at 2.77 to 3.02 Å and 3 Ag at 2.86 to 2.87 Å [cuboctahedron]. Ag3 has 6 Al (2 at 2.71, 2 at 2.89 and 2 at 2.92 Å), 2 Ga at 2.76 Å and 3 Ag (2 at 2.87 and 1 at 2.92 Å). Ag4 has 9 Al at 2.79 to 2.86 Å and 3 Ag (2 at 2.87 and 1 at 2.92 Å) [cuboctahedron]. Ga has 4 Al (1 at 2.58, 1 at 2.61 and 2 at 2.73 Å), 2 Ag at 2.76 Å and 2 Ga at 2.87 Å. Al1 and Al7 have 6 Ag at 2.79 to 2.89 Å and 6 Al at 2.81 to 2.94 Å [cuboctahedron]. Al2 and Al5 have 9 Al at 2.80 to 2.87 Å and 3 Ag at 2.81 to 2.86 Å [cuboctahedron]. Al3 has 1 Ga at 2.58 Å, 8 Al at 2.74 to 2.90 Å and 1 Ag at 2.77 Å. Al4 has 1 Ga at 2.61 Å, 6 Ag (2 at 2.71, 2 at 2.86 and 2 at 2.92 Å) and 3 Al (2 at 2.87 and 1 at 2.91 Å). Al6 has 2 Ga at 2.73 Å, 7 Al at 2.74 to 2.90 Å and 2 Ag at 3.02 Å. Al8 has 6 Al at 2.78 to 2.94 Å and 6 Ag (2 at 2.81, 2 at 2.83 and 2 at 2.94 Å) [cuboctahedron].", "The other values and the later notes are of the crystal, and not of that form.", "No lower state came from starting with parallel spins."]}, "run_times": {"relaxation_and_ground_state": ["The learned potential PET-MAD, first guess at the structure, which DFT may not use (13 atoms): 21 s on 4 vCPUs (AMD EPYC).", "r²SCAN single point, 4 runs (13 atoms): from 14 s (144 k-points, light settings) to 22 s (40 k-points, spin-polarised) on 4 vCPUs (Intel Xeon), summing to 71 s.", "r²SCAN single point, 6 runs (13 atoms): from 11 s to 29 s (both of those: 420 k-points) on 16 vCPUs (Intel Xeon), summing to 96 s.", "r²SCAN relaxation, 5 runs (13 atoms): from 13 s (60 k-points, 10 steps) to 54 s (420 k-points, 6 steps) on 16 vCPUs (Intel Xeon), summing to 3.0 min.", "r²SCAN single point with band energies (13 atoms, 196 k-points, bands at 288 k-points): 24 s on 16 vCPUs (Intel Xeon).", "Together these used 87 vCPU-minutes."]}}